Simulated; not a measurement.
{"formula": "K2Si2O5", "space_group": "Cc", "property": "effective masses", "method": {"name": "r²SCAN without spin–orbit coupling or phonons, as the bare bands' conductivity masses, averaged over each edge's carriers at 300 K", "program": "The DFT code and BoltzTraP2 26.3.1", "known_error": "We have no test on bands as narrow as its holes', whose masses depend strongly on the functional, and whose real carriers often hop as small polarons, while in our tests the electrons' masses of 12 semiconductors were 8% off HSE06's."}, "notes": ["A carrier's mass is the harmonic mean over directions.", "The distance to the next band is the least at one k-point, among the states within 0.1 eV of the edge.", "A density-of-states mass gives the effective density of states at 300 K, and can lie under the conductivity mass where a band isn't parabolic.", "Values are capped at 50 mₑ. A heavier mass is only rough, and the interpolation's noise can make it far too light.", "The remaining notes are on the crystal's structure and ground state.", "The gap in r²SCAN is typically 20 to 30% too narrow, by our tests."], "values": {"electron_mass_mₑ": 0.52, "electron_masses_by_direction_mₑ": {"at 18° from a": 0.5, "across that direction": 0.53}, "electron_density_of_states_mass_mₑ": 0.51, "effective_density_of_conduction_states_at_300_K_per_cm3": 9.3e+18, "conduction_bottom_at": "Γ", "distance_to_the_next_conduction_band_eV": 1.72, "hole_mass_mₑ": "over 50", "hole_masses_by_direction_mₑ": {"at 17° from the normal to the ab plane": 44, "along b": "over 50", "at 17° from a": "over 50"}, "hole_density_of_states_mass_mₑ": 14, "effective_density_of_valence_states_at_300_K_per_cm3": 1.3e+21, "valence_top_at": "Γ", "distance_to_the_next_valence_band_eV": 0.0}, "structure": {"cell": {"a": 16.445, "b": 11.258, "c": 9.958, "beta": 116.19}, "sites": [["K", "4a", 0, 0.015, 0], ["K", "4a", 0.0221, 0.2366, 0.7626], ["K", "4a", 0.0611, 0.4768, 0.9441], ["K", "4a", 0.1587, 0.2236, 0.6012], ["K", "4a", 0.3106, 0.2318, -0.0035], ["K", "4a", 0.363, 0.2413, 0.4082], ["Si", "4a", 0.1046, 0.2713, 0.2158], ["Si", "4a", 0.2007, 0.0269, 0.3541], ["Si", "4a", 0.2205, 0.4839, 0.8026], ["Si", "4a", 0.3284, 0.0175, 0.7001], ["Si", "4a", 0.3416, 0.4823, 0.6433], ["Si", "4a", 0.446, 0.2525, 0.8028], ["O", "4a", 0.0404, 0.298, 0.3023], ["O", "4a", 0.047, 0.2432, 0.0455], ["O", "4a", 0.1199, 0.058, 0.7625], ["O", "4a", 0.1614, 0.3804, 0.8191], ["O", "4a", 0.1658, 0.3915, 0.2402], ["O", "4a", 0.1791, 0.1705, 0.3202], ["O", "4a", 0.2374, 0.015, 0.5372], ["O", "4a", 0.2557, 0.4411, 0.677], ["O", "4a", 0.2907, 0.0039, 0.828], ["O", "4a", 0.3086, 0.4815, 0.4605], ["O", "4a", 0.3647, 0.1558, 0.7126], ["O", "4a", 0.3818, 0.3959, 0.22], ["O", "4a", 0.4004, 0.0818, 0.2235], ["O", "4a", 0.4155, 0.3716, 0.6954], ["O", "4a", 0.4641, 0.2762, 0.9689]], "relaxed_in": "r²SCAN", "starting_structure": "a measured one from the Crystallography Open Database"}, "ground_state": {"method": "r²SCAN", "program": "dft", "energy_above_hull_meV_per_atom": 0, "magnetic_order": "none"}, "notes_on_the_results": {"notes": ["Holes, whose edge lies at Γ: 44.5 mₑ at 17° from the normal to the ab plane, 55 along b and 84 at 17° from a, with a harmonic mean of 57. Their density-of-states mass, with all bands and valleys, is 13.7 mₑ. At the edge's own wavevector, the next band lies 0.04 eV lower. Among the states within 0.1 eV of the edge, that vertical distance falls to zero."]}, "run_times": {"this_property": ["r²SCAN single point with band energies, 5 runs (54 atoms, 12 k-points): from 29 s (bands at 24 k-points) to 4.8 min (bands at 320 k-points) on 16 vCPUs (AMD EPYC), summing to 14 min.", "BoltzTraP2, band interpolation and Boltzmann transport (54 atoms, 19 bands, 290 irreducible k-points): 5 s on 4 vCPUs (AMD EPYC).", "Together these used 3.8 vCPU-hours."]}}